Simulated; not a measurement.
{"formula": "K3Bi3USe8", "space_group": "R-3m", "property": "magnetic ground state among collinear orders", "method": {"name": "r²SCAN+rVV10", "program": "dft", "known_error": "On compounds of Ce, Yb and the actinides in our tests, it told rightly whether a magnet has a net moment or is an antiferromagnet in 29 of 41, and gave moments to 30 of 43 that have no magnetic order. Its competing phases and elements may have used any of our builds. Put on one zero, their energies agreed within 0.13 meV per atom in nine of ten, but about one magnetic run in fifty ended in another state."}, "notes": ["The moments are spins alone, and a site's is that within a sphere whose radius is about 0.4 of its atom's shortest bond.", "A label such as Se2 counts that element's sites, in the structure's order.", "The values with spin–orbit coupling rest on a further run, with no atom moved and the spins started along c. All the others leave it out. A small change in an actinide's spin doesn't show that the coupling matters little.", "A partly filled 5f shell has several states in r²SCAN, and a calculation can end in one that is up to 0.1 eV per atom above the lowest, with another gap and another ranking of the magnetic orders.", "The moments on uranium are the spins alone, without the orbital moment, which opposes the spin and is usually as large or larger. The real moments on uranium, and their order, may be quite different, or they may vanish.", "r²SCAN puts the filled 5f levels of uranium too high and the empty ones too low, so the real gap may be much wider than r²SCAN's.", "The ground state's band edges weren't searched for again with spin–orbit coupling, so its gap with that may be too wide. The ground state's two gaps alone don't show whether spin–orbit coupling has inverted the bands.", "With spin–orbit coupling a gap in r²SCAN+rVV10 is usually too narrow, unless the bands are inverted, so it needn't be nearer the real one than the gap without."], "caution": "Some of these results are doubtful; see the notes after them.", "values": {"magnetic_order": "antiferromagnetic", "kind_of_order_is_decided_in_this_method": true, "net_moment_μB_per_formula_unit": 0.0, "site_moments_μB": {"U": [2.01, -2.01], "Se2": [0.03, -0.03]}, "with_spin_orbit": {"sizes_of_spin_moments_μB": {"U": 1.83}}, "without_it_on_the_same_k_points": {"sizes_of_spin_moments_μB": {"U": 2.01}}, "list_of_orders_from_another_structure_or_filling": [{"order": "the ground state's order (spins opposed in 2/3 of the U–U pairs at 8.42 Å and 2/3 at 9.14 Å)", "energy_meV_per_magnetic_atom": -51}, {"order": "spins opposed in 2/3 of the U–U pairs at 8.42 Å and 1/3 at 9.14 Å", "energy_meV_per_magnetic_atom": -51}, {"order": "spins opposed in none of the U–U pairs at 8.42 Å and all at 9.14 Å", "energy_meV_per_magnetic_atom": -0.1}, {"order": "parallel spins", "energy_meV_per_magnetic_atom": 0}]}, "structure": {"cell": {"a": 8.442, "c": 23.144}, "sites": [["K", "9d", 0.5, 0, 0.5], ["Bi", "9e", 0.5, 0, 0], ["U", "3a", 0, 0, 0], ["Se", "6c", 0, 0, 0.2615], ["Se", "18h", 0.1621, 0.8379, 0.0692]], "relaxed_in": "r²SCAN+rVV10", "starting_structure": "a calculated one from the Alexandria database"}, "ground_state": {"method": "r²SCAN+rVV10", "program": "dft", "energy_above_hull_meV_per_atom": 5}, "notes_on_the_results": {"notes": ["By their coarse meshes of k-points, the list's energies can be several meV off.", "Spins are opposed in 2/3 of the U–U pairs at 8.44 Å and in 2/3 at 9.13 Å. The spins form alternating (012) layers, 6.2 Å apart. With its spins parallel, the net moment is 2.00 μB per formula unit, which counts the spin outside the spheres too.", "This is the lowest state found from seven collinear starts. The list's distances and energies, per U, are from rougher runs with fewer k-points, on the structure to which parallel spins first relaxed. With the two compared states relaxed and with the full k-points, this state lies 0.9 meV per U below parallel spins. The list leaves out the state without moments, which lies at +1340.", "Parallel spins gain 317 meV per U on leaving the crystal's symmetry, under which the electrons share a degenerate level's orbitals equally. That comes from filling some of those orbitals rather than others, together with the distortion, and mostly from the filling if the atoms hardly move. The comparison of the orders allows for it.", "Spin–orbit coupling, which the search of orders leaves out, splits an f shell's levels by itself, so the real crystal may gain nothing by distorting.", "In its magnetic order, a distortion strains the crystal by up to 0.3%, which is averaged out in the structure that is given.", "The list is from before parallel spins gained 317 meV per U, so its differences hold much of that gain, and aren't couplings of the spins."]}}